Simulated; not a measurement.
{"formula": "YAgSiS4", "space_group": "P2_1/m", "property": "large polarons", "method": {"name": "r²SCAN, by Fröhlich's model and Feynman's solution of it, from the band masses, the Born charges and the vibrations at Γ", "program": "dft", "known_error": "In our tests on six simple semiconductors and halides, the electrons' coupling lay within 20% of the value that follows from measurements in five (listed by Devreese, arXiv:cond-mat/0004497) and was half of it in CuCl (whose measured phonon we took from memory), and holes, edges of d or f bands and compounds of Pb, Bi or Po weren't tested."}, "notes": ["The remaining notes are on the crystal's structure and ground state.", "r²SCAN puts Cu's and Ag's filled d levels too high, so such a compound's gap is typically 0.6 to 1.1 eV too narrow, and can close."], "caution": "Some of these results are doubtful; see the notes after them.", "values": {"electron_frohlich_coupling": null, "electron_polaron_binding_meV": null, "electron_polaron_mass_m_e": null, "hole_frohlich_coupling": null, "hole_polaron_binding_meV": null, "hole_polaron_mass_m_e": null, "mean_longitudinal_polar_phonon_meV": null}, "structure": {"cell": {"a": 6.409, "b": 6.636, "c": 7.487, "beta": 96.02}, "sites": [["Ag", "2e", 0.1518, 0.25, 0.0191], ["Y", "2e", 0.2245, 0.25, 0.5571], ["Si", "2e", 0.7217, 0.25, 0.6896], ["S", "2e", 0.49, 0.25, 0.8631], ["S", "2e", 0.6001, 0.25, 0.4172], ["S", "4f", 0.06, 0.5043, 0.2685]], "relaxed_in": "r²SCAN", "starting_structure": "a calculated one from the Alexandria database"}, "ground_state": {"method": "r²SCAN", "program": "dft", "energy_above_hull_meV_per_atom": 56, "magnetic_order": "none"}, "notes_on_the_results": {"notes": ["A vibration at Γ is imaginary, at 91i cm⁻¹, so the crystal would distort. That vibration's kinetic energy is 72% S and 27% Y. The model can't be solved with that vibration. ε∞, which doesn't depend on the vibrations, is 5.50."]}, "run_times": {"this_property": ["r²SCAN DFPT Γ-point phonons, permittivity and Born charges with their ground state (14 atoms, 48 k-points, further k-points of its own for the field's response): 62 s on 16 vCPUs (Intel Xeon).", "r²SCAN single point with band energies, 2 runs (14 atoms, 36 k-points, bands at 105 k-points): 11 to 24 s each on 16 vCPUs (Intel Xeon).", "r²SCAN single point with band energies, 5 runs (14 atoms, 36 k-points): from 10 s to 12 s (both of those: bands at 5 k-points) on 4 vCPUs (Intel Xeon), summing to 55 s.", "Together these used 30 vCPU-minutes."]}}